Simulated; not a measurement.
{"formula": "InS", "space_group": "P6_3/mmc", "property": "Bader charges", "method": {"name": "r²SCAN+rVV10, with Bader's analysis of the density", "program": "our DFT code", "known_error": "In our tests on over 100 crystals, our DFT code's and VASP's mean charges of an element differed by 0.01 e in the median, and by about 0.3 e at most, in perchlorates, where our DFT code's match a calculation with all the electrons."}, "notes": ["A Bader charge is not an oxidation state: in a salt it's usually smaller, and in an alloy it also counts how the atoms share the space.", "Our own script averages the atoms' charges, and gives any maximum of the density on a bond between two like atoms of a non-metal or metalloid to those atoms.", "The remaining notes are on the crystal's structure and ground state.", "The gap in r²SCAN+rVV10 is typically 20 to 30% too narrow, by our tests."], "values": {"mean_charges_e": {"In": 0.89, "S": -0.89}, "mean_basin_volumes_Å3": {"In": 22.8, "S": 29.7}}, "structure": {"cell": {"a": 3.869, "c": 16.212}, "sites": [["In", "4e", 0, 0, 0.164], ["S", "4f", "1/3", "2/3", 0.0917]], "relaxed_in": "r²SCAN+rVV10", "starting_structure": "a calculated one from the Alexandria database"}, "ground_state": {"method": "r²SCAN+rVV10", "program": "our DFT code", "energy_above_hull_meV_per_atom": 15, "magnetic_order": "none"}, "notes_on_the_results": {"notes": ["The remaining notes are on the crystal's structure and ground state.", "The crystal lies 15 meV per atom above another structure of this formula, a measured one (COD 1540925) in space group Pnnm."]}, "run_times": {"this_property": ["Our DFT code, r²SCAN+rVV10 single point with Bader charges (8 atoms, 300 k-points): 14 s on 4 vCPUs (AMD EPYC)."]}}